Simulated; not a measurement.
{"material": "amorphous Hf₀.₅Si₀.₅O₁.₄₅N₀.₃₆ on 4H-SiC", "family": "amorphous insulators on GaN and silicon carbide", "design": {"channel": "4H-SiC", "host": "Si", "guest": "Hf", "share": 0.5, "nitrogen": 0.2}, "what": "one periodic stack of amorphous Hf₀.₅Si₀.₅O₁.₄₅N₀.₃₆ and 4H-SiC(0001), with two interfaces", "formula": "Hf19C120H24N16O64Si139", "method": "Quenched from the melt with the learned potential PET-MAD, and partly relaxed in r²SCAN with the channel's inner planes held. The barriers use this stack's line-up, HSE06 edges for the channel, and dielectric-dependent PBE0 edges for the vibrating glass. The channel is two mirrored halves, whose backs are capped with hydrogen and face each other across a gap.", "check_against_measurements": {"summary": "Barriers for holes were compared with 18 photoemission values from three groups, mostly of simple oxides on GaN. A change of insulator within one group's values was 0.63 eV off, against 1.03 eV for predicting no change, but among the metal oxides alone it was hardly better than predicting no change. Barriers for electrons failed the same check (1.6 eV off, no better than no change), and oxynitrides, the interface's own dipole and the other properties are unchecked.", "properties": {"barrier for holes": {"bar": "missed, with an error in a change of 0.63 eV, where 0.5 was allowed and predicting no change gives 1.03", "least_change_taken_as_resolved": "0.65 eV"}}, "failed": {"barrier for electrons": "an error in a change of 1.63 eV, against a bar of 0.50 and 1.60 for predicting no change"}}, "known_limit": "Against 12 measured cases on GaN and SiC, ten of this method's conduction edges were within about 0.8 eV, as often high as low. MgO's was about 3 eV too low, and that of an oxide of Al and Ti 1.5 eV too high. So a change in the barrier for electrons between insulators was no better than predicting none.", "caveats": ["By our own rule, a cell is partly crystallised if its cations' strongest Bragg peak is over half a perfect crystal's. Glassy ones have 0.15 to 0.4 of it, and some lie between.", "The hybrid's gaps of these glasses can miss those of real films by about 2 eV either way. Silica's is 9.9 eV against a measured 8.9 (Afanas'ev and Stesmans, 2000), and MgO's barriers on GaN are 2.3 eV for holes and 0.1 for electrons, against a measured 1.2 and 2.8 (Supardan and colleagues, 2019)."], "against_photoemission": "This very pair wasn't compared. In the check's Al₂Hf₂O₇ on 4H-SiC, the insulator's conduction edge over the channel's valence edge is 0.24 eV below one group's measured value, and the barrier for holes is 1.01 eV above one group's measured value. In the check's HfO₂ on 4H-SiC, the insulator's conduction edge over the channel's valence edge is 0.23 eV above one group's measured value, and the barrier for holes is 0.57 eV above one group's measured value. In the check's SiO₂ on 4H-SiC, the insulator's conduction edge over the channel's valence edge is 0.13 eV above one group's measured value, and the barrier for holes is 0.88 eV above one group's measured value. Nitrogen moves the valence edge, and this design may miss by another amount.", "quench_ps": 13.8, "partly_crystallised": false, "strongest_bragg_peak_of_the_cations": 0.18, "barriers_ev": {"electrons": 1.537, "holes": 1.126}, "r2scan_gap_at_one_k_point_ev": 1.149, "largest_force_left_ev_angstrom": 0.041, "structure_from_learned_potential": {"lattice_angstrom": [[9.228, 5.328, 0.0], [-9.228, 5.328, 0.0], [0.0, 0.0, 44.89]], "sites_fractional": [["Si", 0.0029, 0.507, 0.6132], ["Si", 0.1628, 0.8383, 0.6073], ["Si", 0.9973, 0.9989, 0.6095], ["Si", 0.1653, 0.3352, 0.6116], ["Si", 0.3297, 0.6675, 0.6118], ["Si", 0.3362, 0.1703, 0.6025], ["Si", 0.5001, 0.5021, 0.6125], ["Si", 0.6639, 0.8352, 0.6096], ["Si", 0.5008, 0.002, 0.6128], ["Si", 0.662, 0.3354, 0.6125], ["Si", 0.8296, 0.674, 0.6112], ["Si", 0.8305, 0.1733, 0.6099], ["C", 0.1655, 0.6701, 0.5966], ["C", 0.3361, 0.0027, 0.5959], ["C", 0.1658, 0.1675, 0.5975], ["C", 0.3313, 0.5009, 0.5979], ["C", 0.4967, 0.8344, 0.5977], ["C", 0.5012, 0.3369, 0.5956], ["C", 0.664, 0.6695, 0.596], ["C", 0.8331, 0.0057, 0.5968], ["C", 0.6641, 0.1699, 0.5969], ["C", 0.832, 0.5042, 0.5995], ["C", 0.9951, 0.8349, 0.5946], ["C", 0.9996, 0.3376, 0.5973], ["Si", 0.166, 0.6662, 0.5545], ["Si", 0.3348, 0.0003, 0.5534], ["Si", 0.1659, 0.1668, 0.5537], ["Si", 0.3331, 0.5007, 0.5552], ["Si", 0.4992, 0.8332, 0.5549], ["Si", 0.5013, 0.3346, 0.5536], ["Si", 0.666, 0.6669, 0.5545], ["Si", 0.833, 0.0008, 0.5543], ["Si", 0.6663, 0.1673, 0.5547], ["Si", 0.8333, 0.5008, 0.5557], ["Si", 0.998, 0.8327, 0.5535], ["Si", 0.9999, 0.3347, 0.5548], ["C", 0.1667, 0.5, 0.5405], ["C", 0.3333, 0.8333, 0.5405], ["C", 0.1667, 1.0, 0.5405], ["C", 0.3333, 0.3333, 0.5405], ["C", 0.5, 0.6667, 0.5405], ["C", 0.5, 0.1667, 0.5405], ["C", 0.6667, 0.5, 0.5405], ["C", 0.8333, 0.8333, 0.5405], ["C", 0.6667, 1.0, 0.5405], ["C", 0.8333, 0.3333, 0.5405], ["C", 0.0, 0.6667, 0.5405], ["C", 0.0, 0.1667, 0.5405], ["Si", 0.1667, 0.5, 0.4983], ["Si", 0.3333, 0.8333, 0.4983], ["Si", 0.1667, 1.0, 0.4983], ["Si", 0.3333, 0.3333, 0.4983], ["Si", 0.5, 0.6667, 0.4983], ["Si", 0.5, 0.1667, 0.4983], ["Si", 0.6667, 0.5, 0.4983], ["Si", 0.8333, 0.8333, 0.4983], ["Si", 0.6667, 1.0, 0.4983], ["Si", 0.8333, 0.3333, 0.4983], ["Si", 0.0, 0.6667, 0.4983], ["Si", 0.0, 0.1667, 0.4983], ["C", 0.1667, 0.6667, 0.4843], ["C", 0.3333, 0.0, 0.4843], ["C", 0.1667, 0.1667, 0.4843], ["C", 0.3333, 0.5, 0.4843], ["C", 0.5, 0.8333, 0.4843], ["C", 0.5, 0.3333, 0.4843], ["C", 0.6667, 0.6667, 0.4843], ["C", 0.8333, 0.0, 0.4843], ["C", 0.6667, 0.1667, 0.4843], ["C", 0.8333, 0.5, 0.4843], ["C", 0.0, 0.8333, 0.4843], ["C", 0.0, 0.3333, 0.4843], ["Si", 0.1667, 0.6667, 0.4422], ["Si", 0.3333, 0.0, 0.4422], ["Si", 0.1667, 0.1667, 0.4422], ["Si", 0.3333, 0.5, 0.4422], ["Si", 0.5, 0.8333, 0.4422], ["Si", 0.5, 0.3333, 0.4422], ["Si", 0.6667, 0.6667, 0.4422], ["Si", 0.8333, 0.0, 0.4422], ["Si", 0.6667, 0.1667, 0.4422], ["Si", 0.8333, 0.5, 0.4422], ["Si", 0.0, 0.8333, 0.4422], ["Si", 0.0, 0.3333, 0.4422], ["C", 1.0, 0.5, 0.4283], ["C", 0.1667, 0.8333, 0.4283], ["C", 0.0, 0.0, 0.4283], ["C", 0.1667, 0.3333, 0.4283], ["C", 0.3333, 0.6667, 0.4283], ["C", 0.3333, 0.1667, 0.4283], ["C", 0.5, 0.5, 0.4283], ["C", 0.6667, 0.8333, 0.4283], ["C", 0.5, 1.0, 0.4283], ["C", 0.6667, 0.3333, 0.4283], ["C", 0.8333, 0.6667, 0.4283], ["C", 0.8333, 0.1667, 0.4283], ["Si", 1.0, 0.5, 0.3861], ["Si", 0.1667, 0.8333, 0.3861], ["Si", 0.0, 0.0, 0.3861], ["Si", 0.1667, 0.3333, 0.3861], ["Si", 0.3333, 0.6667, 0.3861], ["Si", 0.3333, 0.1667, 0.3861], ["Si", 0.5, 0.5, 0.3861], ["Si", 0.6667, 0.8333, 0.3861], ["Si", 0.5, 1.0, 0.3861], ["Si", 0.6667, 0.3333, 0.3861], ["Si", 0.8333, 0.6667, 0.3861], ["Si", 0.8333, 0.1667, 0.3861], ["C", 0.1667, 0.6667, 0.3721], ["C", 0.3333, 0.0, 0.3721], ["C", 0.1667, 0.1667, 0.3721], ["C", 0.3333, 0.5, 0.3721], ["C", 0.5, 0.8333, 0.3721], ["C", 0.5, 0.3333, 0.3721], ["C", 0.6667, 0.6667, 0.3721], ["C", 0.8333, 0.0, 0.3721], ["C", 0.6667, 0.1667, 0.3721], ["C", 0.8333, 0.5, 0.3721], ["C", 0.0, 0.8333, 0.3721], ["C", 0.0, 0.3333, 0.3721], ["H", 0.1667, 0.6667, 0.3482], ["H", 0.3333, 0.0, 0.3482], ["H", 0.1667, 0.1667, 0.3482], ["H", 0.3333, 0.5, 0.3482], ["H", 0.5, 0.8333, 0.3482], ["H", 0.5, 0.3333, 0.3482], ["H", 0.6667, 0.6667, 0.3482], ["H", 0.8333, 0.0, 0.3482], ["H", 0.6667, 0.1667, 0.3482], ["H", 0.8333, 0.5, 0.3482], ["H", 0.0, 0.8333, 0.3482], ["H", 0.0, 0.3333, 0.3482], ["Si", 0.9996, 0.4962, 0.9999], ["Si", 0.1633, 0.835, 0.0013], ["Si", 0.0062, 0.0082, 0.0011], ["Si", 0.167, 0.3368, 0.9979], ["Si", 0.331, 0.6741, 0.9984], ["Si", 0.3347, 0.1704, 0.0016], ["Si", 0.5028, 0.4986, 0.0003], ["Si", 0.6654, 0.8284, 0.9979], ["Si", 0.5022, 0.0014, 0.9995], ["Si", 0.6685, 0.3343, 0.0003], ["Si", 0.8382, 0.6681, 0.0008], ["Si", 0.8361, 0.1661, 0.9983], ["C", 0.1647, 0.6675, 0.0139], ["C", 0.3345, 0.0006, 0.0135], ["C", 0.1702, 0.1733, 0.0154], ["C", 0.335, 0.5055, 0.0117], ["C", 0.5024, 0.834, 0.0128], ["C", 0.5022, 0.3335, 0.015], ["C", 0.6694, 0.6676, 0.0133], ["C", 0.8305, 0.9968, 0.0126], ["C", 0.6689, 0.1668, 0.0129], ["C", 0.835, 0.5008, 0.0142], ["C", 0.9996, 0.8366, 0.0149], ["C", 0.9999, 0.331, 0.014], ["Si", 0.1663, 0.6664, 0.056], ["Si", 0.3336, 0.0001, 0.056], ["Si", 0.1673, 0.1684, 0.0565], ["Si", 0.333, 0.5008, 0.0551], ["Si", 0.5009, 0.8332, 0.0556], ["Si", 0.5002, 0.3334, 0.0565], ["Si", 0.6674, 0.6675, 0.0559], ["Si", 0.8322, 0.9992, 0.0555], ["Si", 0.6673, 0.1667, 0.0556], ["Si", 0.8337, 0.5001, 0.0562], ["Si", 0.9998, 0.8338, 0.0566], ["Si", 1.0, 0.3324, 0.0558], ["C", 0.1667, 0.5, 0.07], ["C", 0.3333, 0.8333, 0.07], ["C", 0.1667, 1.0, 0.07], ["C", 0.3333, 0.3333, 0.07], ["C", 0.5, 0.6667, 0.07], ["C", 0.5, 0.1667, 0.07], ["C", 0.6667, 0.5, 0.07], ["C", 0.8333, 0.8333, 0.07], ["C", 0.6667, 1.0, 0.07], ["C", 0.8333, 0.3333, 0.07], ["C", 0.0, 0.6667, 0.07], ["C", 0.0, 0.1667, 0.07], ["Si", 0.1667, 0.5, 0.1122], ["Si", 0.3333, 0.8333, 0.1122], ["Si", 0.1667, 1.0, 0.1122], ["Si", 0.3333, 0.3333, 0.1122], ["Si", 0.5, 0.6667, 0.1122], ["Si", 0.5, 0.1667, 0.1122], ["Si", 0.6667, 0.5, 0.1122], ["Si", 0.8333, 0.8333, 0.1122], ["Si", 0.6667, 1.0, 0.1122], ["Si", 0.8333, 0.3333, 0.1122], ["Si", 0.0, 0.6667, 0.1122], ["Si", 0.0, 0.1667, 0.1122], ["C", 0.1667, 0.6667, 0.1262], ["C", 0.3333, 0.0, 0.1262], ["C", 0.1667, 0.1667, 0.1262], ["C", 0.3333, 0.5, 0.1262], ["C", 0.5, 0.8333, 0.1262], ["C", 0.5, 0.3333, 0.1262], ["C", 0.6667, 0.6667, 0.1262], ["C", 0.8333, 0.0, 0.1262], ["C", 0.6667, 0.1667, 0.1262], ["C", 0.8333, 0.5, 0.1262], ["C", 0.0, 0.8333, 0.1262], ["C", 0.0, 0.3333, 0.1262], ["Si", 0.1667, 0.6667, 0.1683], ["Si", 0.3333, 0.0, 0.1683], ["Si", 0.1667, 0.1667, 0.1683], ["Si", 0.3333, 0.5, 0.1683], ["Si", 0.5, 0.8333, 0.1683], ["Si", 0.5, 0.3333, 0.1683], ["Si", 0.6667, 0.6667, 0.1683], ["Si", 0.8333, 0.0, 0.1683], ["Si", 0.6667, 0.1667, 0.1683], ["Si", 0.8333, 0.5, 0.1683], ["Si", 0.0, 0.8333, 0.1683], ["Si", 0.0, 0.3333, 0.1683], ["C", 1.0, 0.5, 0.1822], ["C", 0.1667, 0.8333, 0.1822], ["C", 0.0, 0.0, 0.1822], ["C", 0.1667, 0.3333, 0.1822], ["C", 0.3333, 0.6667, 0.1822], ["C", 0.3333, 0.1667, 0.1822], ["C", 0.5, 0.5, 0.1822], ["C", 0.6667, 0.8333, 0.1822], ["C", 0.5, 1.0, 0.1822], ["C", 0.6667, 0.3333, 0.1822], ["C", 0.8333, 0.6667, 0.1822], ["C", 0.8333, 0.1667, 0.1822], ["Si", 1.0, 0.5, 0.2244], ["Si", 0.1667, 0.8333, 0.2244], ["Si", 0.0, 0.0, 0.2244], ["Si", 0.1667, 0.3333, 0.2244], ["Si", 0.3333, 0.6667, 0.2244], ["Si", 0.3333, 0.1667, 0.2244], ["Si", 0.5, 0.5, 0.2244], ["Si", 0.6667, 0.8333, 0.2244], ["Si", 0.5, 1.0, 0.2244], ["Si", 0.6667, 0.3333, 0.2244], ["Si", 0.8333, 0.6667, 0.2244], ["Si", 0.8333, 0.1667, 0.2244], ["C", 0.1667, 0.6667, 0.2384], ["C", 0.3333, 0.0, 0.2384], ["C", 0.1667, 0.1667, 0.2384], ["C", 0.3333, 0.5, 0.2384], ["C", 0.5, 0.8333, 0.2384], ["C", 0.5, 0.3333, 0.2384], ["C", 0.6667, 0.6667, 0.2384], ["C", 0.8333, 0.0, 0.2384], ["C", 0.6667, 0.1667, 0.2384], ["C", 0.8333, 0.5, 0.2384], ["C", 0.0, 0.8333, 0.2384], ["C", 0.0, 0.3333, 0.2384], ["H", 0.1667, 0.6667, 0.2622], ["H", 0.3333, 0.0, 0.2622], ["H", 0.1667, 0.1667, 0.2622], ["H", 0.3333, 0.5, 0.2622], ["H", 0.5, 0.8333, 0.2622], ["H", 0.5, 0.3333, 0.2622], ["H", 0.6667, 0.6667, 0.2622], ["H", 0.8333, 0.0, 0.2622], ["H", 0.6667, 0.1667, 0.2622], ["H", 0.8333, 0.5, 0.2622], ["H", 0.0, 0.8333, 0.2622], ["H", 0.0, 0.3333, 0.2622], ["O", 0.3235, 0.9162, 0.9173], ["Hf", 0.4457, 0.4382, 0.8776], ["O", 0.0399, 0.1342, 0.7725], ["O", 0.1608, 0.8665, 0.6419], ["N", 0.5109, 0.4885, 0.6483], ["O", 0.0011, 0.7787, 0.7066], ["O", 0.5758, 0.5976, 0.7378], ["O", 0.6672, 0.8186, 0.958], ["O", 0.3004, 0.2121, 0.7513], ["O", 0.0621, 0.8036, 0.8109], ["O", 0.8226, 0.7558, 0.8339], ["O", 0.3255, 0.1801, 0.9652], ["Si", 0.9079, 0.5491, 0.8982], ["Si", 0.0056, 0.7659, 0.9429], ["Si", 0.708, 0.0306, 0.8221], ["N", 0.7293, 0.9694, 0.7462], ["N", 0.9258, 0.1616, 0.9056], ["O", 0.0378, 0.6692, 0.9194], ["Hf", 0.064, 0.4498, 0.7426], ["Hf", 0.6102, 0.7064, 0.8319], ["O", 0.8448, 0.8983, 0.6946], ["Hf", 0.1322, 0.928, 0.6809], ["N", 0.6435, 0.3175, 0.6511], ["Si", 0.5935, 0.4693, 0.7244], ["O", 0.6703, 0.3395, 0.9642], ["O", 0.5262, 0.5728, 0.9141], ["Hf", 0.9471, 0.9143, 0.8015], ["Si", 0.9474, 0.1463, 0.8691], ["Hf", 0.5495, 0.7612, 0.7486], ["O", 0.6006, 0.5324, 0.8519], ["Si", 0.0101, 0.7668, 0.7422], ["O", 0.8501, 0.3886, 0.9091], ["Hf", 0.6798, 0.1248, 0.7484], ["O", 0.6449, 0.4006, 0.7519], ["O", 0.9272, 0.589, 0.7459], ["O", 0.1124, 0.4865, 0.833], ["N", 0.934, 0.8545, 0.7584], ["O", 0.7799, 0.5905, 0.9039], ["O", 0.3451, 0.2296, 0.8558], ["Si", 0.3102, 0.1873, 0.7154], ["N", 0.4832, 0.8079, 0.9138], ["N", 0.5156, 0.0147, 0.6506], ["O", 0.1439, 0.5183, 0.6995], ["N", 0.4558, 0.337, 0.7028], ["Hf", 0.6303, 0.4495, 0.9347], ["O", 0.4223, 0.0207, 0.8634], ["O", 0.461, 0.9961, 0.743], ["O", 0.5122, 0.6333, 0.7951], ["N", 0.0272, 0.5118, 0.6515], ["O", 0.3542, 0.9883, 0.7943], ["Hf", 0.4079, 0.8274, 0.8715], ["Hf", 0.3204, 0.0839, 0.8967], ["O", 0.8428, 0.1577, 0.9615], ["Hf", 0.0056, 0.355, 0.9311], ["O", 0.1449, 0.8353, 0.9649], ["O", 0.8202, 0.4972, 0.801], ["Hf", 0.0123, 0.6017, 0.8214], ["Si", 0.336, 0.8838, 0.7667], ["O", 0.1426, 0.0656, 0.8201], ["O", 0.3176, 0.6669, 0.6483], ["O", 0.8194, 0.192, 0.6483], ["Si", 0.1817, 0.6335, 0.6707], ["Si", 0.6561, 0.1726, 0.6649], ["O", 0.2326, 0.7882, 0.6867], ["Hf", 0.4522, 0.941, 0.696], ["Si", 0.2079, 0.268, 0.7708], ["N", 0.028, 0.0331, 0.9639], ["Hf", 0.9267, 0.0197, 0.7321], ["Hf", 0.2855, 0.5637, 0.7969], ["O", 0.2758, 0.3271, 0.8054], ["Hf", 0.2546, 0.9521, 0.832], ["Si", 0.2157, 0.2242, 0.8353], ["O", 0.2046, 0.1634, 0.9153], ["O", 0.2439, 0.7604, 0.842], ["O", 0.8551, 0.671, 0.9634], ["N", 0.1234, 0.2766, 0.8578], ["O", 0.6844, 0.8465, 0.646], ["O", 0.097, 0.5618, 0.7826], ["O", 0.7604, 0.9218, 0.8076], ["N", 0.3705, 0.5753, 0.8571], ["N", 0.2228, 0.4255, 0.7596], ["Si", 0.8227, 0.8483, 0.661], ["O", 0.1792, 0.8275, 0.7508], ["O", 0.3271, 0.0514, 0.701], ["Si", 0.5754, 0.4154, 0.6713], ["O", 0.3272, 0.7092, 0.9624], ["O", 0.6623, 0.1, 0.796], ["O", 0.7036, 0.5208, 0.6957], ["O", 0.1419, 0.9325, 0.8729], ["O", 0.7401, 0.8319, 0.9029], ["O", 0.9994, 0.4802, 0.9643], ["Si", 0.4, 0.8536, 0.9404], ["Si", 0.592, 0.7427, 0.9225], ["N", 0.3768, 0.7533, 0.7734], ["O", 0.9776, 0.2509, 0.7174], ["O", 0.8476, 0.3347, 0.7581], ["O", 0.5784, 0.8895, 0.8436], ["O", 0.9833, 0.9839, 0.6467], ["N", 0.1647, 0.3279, 0.9593], ["O", 0.8267, 0.1474, 0.8456], ["O", 0.9513, 0.6119, 0.8644], ["O", 0.1343, 0.4783, 0.8958], ["O", 0.4773, 0.7828, 0.7101], ["Hf", 0.9174, 0.8101, 0.877], ["O", 0.5279, 0.4986, 0.9651], ["Si", 0.1836, 0.1823, 0.9504], ["Si", 0.8027, 0.4586, 0.7665], ["Si", 0.1852, 0.4619, 0.8629], ["O", 0.4937, 0.3028, 0.9057], ["O", 0.1376, 0.1098, 0.704], ["O", 0.9744, 0.8695, 0.9213], ["O", 0.8358, 0.711, 0.6476], ["Hf", 0.0074, 0.3251, 0.6745], ["N", 0.6568, 0.1448, 0.7013], ["Hf", 0.8656, 0.0007, 0.935], ["O", 0.9361, 0.9929, 0.8618], ["O", 0.4958, 0.9901, 0.9629], ["O", 0.1422, 0.3091, 0.6479]]}, "structure_after_r2scan": {"lattice_angstrom": [[9.228, 5.328, 0.0], [-9.228, 5.328, 0.0], [0.0, 0.0, 44.89]], "sites_fractional": [["Si", 0.003, 0.5045, 0.6133], ["Si", 0.1637, 0.8378, 0.6077], ["Si", 0.9971, 0.997, 0.6095], ["Si", 0.1649, 0.3327, 0.6117], ["Si", 0.3303, 0.6653, 0.6117], ["Si", 0.336, 0.1685, 0.6028], ["Si", 0.5001, 0.4989, 0.6125], ["Si", 0.6647, 0.833, 0.6099], ["Si", 0.5012, 0.9993, 0.6128], ["Si", 0.6617, 0.3322, 0.6125], ["Si", 0.8303, 0.6715, 0.6111], ["Si", 0.8304, 0.1706, 0.6098], ["C", 0.1661, 0.6693, 0.5968], ["C", 0.3366, 0.0014, 0.5957], ["C", 0.1654, 0.1658, 0.5973], ["C", 0.3313, 0.4989, 0.598], ["C", 0.4973, 0.832, 0.5976], ["C", 0.5009, 0.3348, 0.5954], ["C", 0.6642, 0.6673, 0.5961], ["C", 0.8328, 0.0038, 0.5967], ["C", 0.6644, 0.1677, 0.5967], ["C", 0.8321, 0.5018, 0.5995], ["C", 0.9959, 0.8331, 0.5947], ["C", 0.9996, 0.3355, 0.5972], ["Si", 0.1659, 0.6662, 0.5548], ["Si", 0.3351, 0.0003, 0.5535], ["Si", 0.166, 0.1665, 0.5538], ["Si", 0.3331, 0.5002, 0.5554], ["Si", 0.4995, 0.8328, 0.5551], ["Si", 0.5011, 0.334, 0.5536], ["Si", 0.6659, 0.6666, 0.5547], ["Si", 0.8329, 0.0004, 0.5544], ["Si", 0.6662, 0.1668, 0.5548], ["Si", 0.8334, 0.5003, 0.5558], ["Si", 0.9981, 0.8324, 0.5537], ["Si", 1.0, 0.3345, 0.5549], ["C", 0.1667, 0.5, 0.5405], ["C", 0.3333, 0.8333, 0.5405], ["C", 0.1667, 1.0, 0.5405], ["C", 0.3333, 0.3333, 0.5405], ["C", 0.5, 0.6667, 0.5405], ["C", 0.5, 0.1667, 0.5405], ["C", 0.6667, 0.5, 0.5405], ["C", 0.8333, 0.8333, 0.5405], ["C", 0.6667, 1.0, 0.5405], ["C", 0.8333, 0.3333, 0.5405], ["C", 0.0, 0.6667, 0.5405], ["C", 0.0, 0.1667, 0.5405], ["Si", 0.1667, 0.5, 0.4983], ["Si", 0.3333, 0.8333, 0.4983], ["Si", 0.1667, 1.0, 0.4983], ["Si", 0.3333, 0.3333, 0.4983], ["Si", 0.5, 0.6667, 0.4983], ["Si", 0.5, 0.1667, 0.4983], ["Si", 0.6667, 0.5, 0.4983], ["Si", 0.8333, 0.8333, 0.4983], ["Si", 0.6667, 1.0, 0.4983], ["Si", 0.8333, 0.3333, 0.4983], ["Si", 0.0, 0.6667, 0.4983], ["Si", 0.0, 0.1667, 0.4983], ["C", 0.1667, 0.6667, 0.4843], ["C", 0.3333, 0.0, 0.4843], ["C", 0.1667, 0.1667, 0.4843], ["C", 0.3333, 0.5, 0.4843], ["C", 0.5, 0.8333, 0.4843], ["C", 0.5, 0.3333, 0.4843], ["C", 0.6667, 0.6667, 0.4843], ["C", 0.8333, 0.0, 0.4843], ["C", 0.6667, 0.1667, 0.4843], ["C", 0.8333, 0.5, 0.4843], ["C", 0.0, 0.8333, 0.4843], ["C", 0.0, 0.3333, 0.4843], ["Si", 0.1667, 0.6667, 0.4422], ["Si", 0.3333, 0.0, 0.4422], ["Si", 0.1667, 0.1667, 0.4422], ["Si", 0.3333, 0.5, 0.4422], ["Si", 0.5, 0.8333, 0.4422], ["Si", 0.5, 0.3333, 0.4422], ["Si", 0.6667, 0.6667, 0.4422], ["Si", 0.8333, 0.0, 0.4422], ["Si", 0.6667, 0.1667, 0.4422], ["Si", 0.8333, 0.5, 0.4422], ["Si", 0.0, 0.8333, 0.4422], ["Si", 0.0, 0.3333, 0.4422], ["C", 1.0, 0.5, 0.4283], ["C", 0.1667, 0.8333, 0.4283], ["C", 0.0, 0.0, 0.4283], ["C", 0.1667, 0.3333, 0.4283], ["C", 0.3333, 0.6667, 0.4283], ["C", 0.3333, 0.1667, 0.4283], ["C", 0.5, 0.5, 0.4283], ["C", 0.6667, 0.8333, 0.4283], ["C", 0.5, 1.0, 0.4283], ["C", 0.6667, 0.3333, 0.4283], ["C", 0.8333, 0.6667, 0.4283], ["C", 0.8333, 0.1667, 0.4283], ["Si", 1.0, 0.5, 0.3861], ["Si", 0.1667, 0.8333, 0.3861], ["Si", 0.0, 0.0, 0.3861], ["Si", 0.1667, 0.3333, 0.3861], ["Si", 0.3333, 0.6667, 0.3861], ["Si", 0.3333, 0.1667, 0.3861], ["Si", 0.5, 0.5, 0.3861], ["Si", 0.6667, 0.8333, 0.3861], ["Si", 0.5, 1.0, 0.3861], ["Si", 0.6667, 0.3333, 0.3861], ["Si", 0.8333, 0.6667, 0.3861], ["Si", 0.8333, 0.1667, 0.3861], ["C", 0.1667, 0.6667, 0.3721], ["C", 0.3333, 0.0, 0.3721], ["C", 0.1667, 0.1667, 0.3721], ["C", 0.3333, 0.5, 0.3721], ["C", 0.5, 0.8333, 0.3721], ["C", 0.5, 0.3333, 0.3721], ["C", 0.6667, 0.6667, 0.3721], ["C", 0.8333, 0.0, 0.3721], ["C", 0.6667, 0.1667, 0.3721], ["C", 0.8333, 0.5, 0.3721], ["C", 0.0, 0.8333, 0.3721], ["C", 0.0, 0.3333, 0.3721], ["H", 0.1667, 0.6667, 0.3482], ["H", 0.3333, 0.0, 0.3482], ["H", 0.1667, 0.1667, 0.3482], ["H", 0.3333, 0.5, 0.3482], ["H", 0.5, 0.8333, 0.3482], ["H", 0.5, 0.3333, 0.3482], ["H", 0.6667, 0.6667, 0.3482], ["H", 0.8333, 0.0, 0.3482], ["H", 0.6667, 0.1667, 0.3482], ["H", 0.8333, 0.5, 0.3482], ["H", 0.0, 0.8333, 0.3482], ["H", 0.0, 0.3333, 0.3482], ["Si", 0.9997, 0.4941, 0.9999], ["Si", 0.162, 0.8314, 0.0015], ["Si", 0.006, 0.0053, 0.001], ["Si", 0.1675, 0.3342, 0.9977], ["Si", 0.3308, 0.6723, 0.9989], ["Si", 0.3344, 0.1677, 0.0017], ["Si", 0.5027, 0.4964, 0.0003], ["Si", 0.6635, 0.8258, 0.9984], ["Si", 0.5027, 0.9987, 0.9997], ["Si", 0.6675, 0.3315, 0.0005], ["Si", 0.8371, 0.665, 0.0008], ["Si", 0.8355, 0.1643, 0.9984], ["C", 0.1642, 0.665, 0.0142], ["C", 0.3342, 0.9981, 0.0133], ["C", 0.17, 0.1706, 0.0154], ["C", 0.335, 0.5036, 0.0116], ["C", 0.5017, 0.8317, 0.0134], ["C", 0.5014, 0.3313, 0.0151], ["C", 0.6689, 0.6655, 0.0133], ["C", 0.8302, 0.9948, 0.0125], ["C", 0.6687, 0.1648, 0.0131], ["C", 0.8347, 0.4984, 0.0142], ["C", 0.9986, 0.834, 0.015], ["C", 0.0002, 0.3291, 0.0139], ["Si", 0.166, 0.6658, 0.056], ["Si", 0.3335, 0.9996, 0.0559], ["Si", 0.1671, 0.168, 0.0564], ["Si", 0.333, 0.5004, 0.055], ["Si", 0.5007, 0.8328, 0.0557], ["Si", 0.5001, 0.3329, 0.0565], ["Si", 0.6673, 0.667, 0.0559], ["Si", 0.8321, 0.9986, 0.0554], ["Si", 0.6673, 0.1663, 0.0556], ["Si", 0.8337, 0.4997, 0.0561], ["Si", 0.9994, 0.8333, 0.0565], ["Si", 0.0, 0.3321, 0.0557], ["C", 0.1667, 0.5, 0.07], ["C", 0.3333, 0.8333, 0.07], ["C", 0.1667, 1.0, 0.07], ["C", 0.3333, 0.3333, 0.07], ["C", 0.5, 0.6667, 0.07], ["C", 0.5, 0.1667, 0.07], ["C", 0.6667, 0.5, 0.07], ["C", 0.8333, 0.8333, 0.07], ["C", 0.6667, 1.0, 0.07], ["C", 0.8333, 0.3333, 0.07], ["C", 0.0, 0.6667, 0.07], ["C", 0.0, 0.1667, 0.07], ["Si", 0.1667, 0.5, 0.1122], ["Si", 0.3333, 0.8333, 0.1122], ["Si", 0.1667, 1.0, 0.1122], ["Si", 0.3333, 0.3333, 0.1122], ["Si", 0.5, 0.6667, 0.1122], ["Si", 0.5, 0.1667, 0.1122], ["Si", 0.6667, 0.5, 0.1122], ["Si", 0.8333, 0.8333, 0.1122], ["Si", 0.6667, 1.0, 0.1122], ["Si", 0.8333, 0.3333, 0.1122], ["Si", 0.0, 0.6667, 0.1122], ["Si", 0.0, 0.1667, 0.1122], ["C", 0.1667, 0.6667, 0.1262], ["C", 0.3333, 0.0, 0.1262], ["C", 0.1667, 0.1667, 0.1262], ["C", 0.3333, 0.5, 0.1262], ["C", 0.5, 0.8333, 0.1262], ["C", 0.5, 0.3333, 0.1262], ["C", 0.6667, 0.6667, 0.1262], ["C", 0.8333, 0.0, 0.1262], ["C", 0.6667, 0.1667, 0.1262], ["C", 0.8333, 0.5, 0.1262], ["C", 0.0, 0.8333, 0.1262], ["C", 0.0, 0.3333, 0.1262], ["Si", 0.1667, 0.6667, 0.1683], ["Si", 0.3333, 0.0, 0.1683], ["Si", 0.1667, 0.1667, 0.1683], ["Si", 0.3333, 0.5, 0.1683], ["Si", 0.5, 0.8333, 0.1683], ["Si", 0.5, 0.3333, 0.1683], ["Si", 0.6667, 0.6667, 0.1683], ["Si", 0.8333, 0.0, 0.1683], ["Si", 0.6667, 0.1667, 0.1683], ["Si", 0.8333, 0.5, 0.1683], ["Si", 0.0, 0.8333, 0.1683], ["Si", 0.0, 0.3333, 0.1683], ["C", 1.0, 0.5, 0.1822], ["C", 0.1667, 0.8333, 0.1822], ["C", 0.0, 0.0, 0.1822], ["C", 0.1667, 0.3333, 0.1822], ["C", 0.3333, 0.6667, 0.1822], ["C", 0.3333, 0.1667, 0.1822], ["C", 0.5, 0.5, 0.1822], ["C", 0.6667, 0.8333, 0.1822], ["C", 0.5, 1.0, 0.1822], ["C", 0.6667, 0.3333, 0.1822], ["C", 0.8333, 0.6667, 0.1822], ["C", 0.8333, 0.1667, 0.1822], ["Si", 1.0, 0.5, 0.2244], ["Si", 0.1667, 0.8333, 0.2244], ["Si", 0.0, 0.0, 0.2244], ["Si", 0.1667, 0.3333, 0.2244], ["Si", 0.3333, 0.6667, 0.2244], ["Si", 0.3333, 0.1667, 0.2244], ["Si", 0.5, 0.5, 0.2244], ["Si", 0.6667, 0.8333, 0.2244], ["Si", 0.5, 1.0, 0.2244], ["Si", 0.6667, 0.3333, 0.2244], ["Si", 0.8333, 0.6667, 0.2244], ["Si", 0.8333, 0.1667, 0.2244], ["C", 0.1667, 0.6667, 0.2384], ["C", 0.3333, 0.0, 0.2384], ["C", 0.1667, 0.1667, 0.2384], ["C", 0.3333, 0.5, 0.2384], ["C", 0.5, 0.8333, 0.2384], ["C", 0.5, 0.3333, 0.2384], ["C", 0.6667, 0.6667, 0.2384], ["C", 0.8333, 0.0, 0.2384], ["C", 0.6667, 0.1667, 0.2384], ["C", 0.8333, 0.5, 0.2384], ["C", 0.0, 0.8333, 0.2384], ["C", 0.0, 0.3333, 0.2384], ["H", 0.1667, 0.6667, 0.2622], ["H", 0.3333, 0.0, 0.2622], ["H", 0.1667, 0.1667, 0.2622], ["H", 0.3333, 0.5, 0.2622], ["H", 0.5, 0.8333, 0.2622], ["H", 0.5, 0.3333, 0.2622], ["H", 0.6667, 0.6667, 0.2622], ["H", 0.8333, 0.0, 0.2622], ["H", 0.6667, 0.1667, 0.2622], ["H", 0.8333, 0.5, 0.2622], ["H", 0.0, 0.8333, 0.2622], ["H", 0.0, 0.3333, 0.2622], ["O", 0.3221, 0.9222, 0.9215], ["Hf", 0.444, 0.4277, 0.8783], ["O", 0.0458, 0.1239, 0.7725], ["O", 0.1655, 0.8704, 0.6423], ["N", 0.5105, 0.4812, 0.6482], ["O", 0.0017, 0.7659, 0.7067], ["O", 0.5807, 0.5872, 0.7382], ["O", 0.6623, 0.8139, 0.9583], ["O", 0.3071, 0.2043, 0.7518], ["O", 0.064, 0.7918, 0.8108], ["O", 0.8265, 0.7426, 0.8343], ["O", 0.3259, 0.1775, 0.9654], ["Si", 0.9057, 0.5395, 0.898], ["Si", 0.0035, 0.7593, 0.9429], ["Si", 0.7132, 0.0182, 0.822], ["N", 0.733, 0.9595, 0.7463], ["N", 0.9283, 0.153, 0.906], ["O", 0.0349, 0.6636, 0.9189], ["Hf", 0.0687, 0.4412, 0.7429], ["Hf", 0.6161, 0.6938, 0.8312], ["O", 0.8499, 0.8895, 0.6949], ["Hf", 0.1344, 0.9187, 0.6821], ["N", 0.6413, 0.3097, 0.6509], ["Si", 0.5963, 0.4591, 0.7244], ["O", 0.6688, 0.3341, 0.9644], ["O", 0.5248, 0.5682, 0.9138], ["Hf", 0.9535, 0.9034, 0.8021], ["Si", 0.9498, 0.1356, 0.8695], ["Hf", 0.5518, 0.7503, 0.7488], ["O", 0.5965, 0.5189, 0.852], ["Si", 0.0124, 0.7549, 0.7423], ["O", 0.8467, 0.3809, 0.9102], ["Hf", 0.6826, 0.1134, 0.749], ["O", 0.6476, 0.3872, 0.7511], ["O", 0.9298, 0.5771, 0.7459], ["O", 0.1084, 0.4703, 0.833], ["N", 0.9371, 0.8435, 0.7585], ["O", 0.7798, 0.5847, 0.903], ["O", 0.3493, 0.2204, 0.8559], ["Si", 0.3138, 0.1789, 0.7159], ["N", 0.4766, 0.801, 0.9134], ["N", 0.5169, 0.0086, 0.6504], ["O", 0.1458, 0.5115, 0.6993], ["N", 0.4568, 0.3289, 0.7026], ["Hf", 0.6333, 0.4467, 0.9352], ["O", 0.4184, 0.9971, 0.8642], ["O", 0.4649, 0.9847, 0.7429], ["O", 0.5139, 0.6225, 0.7948], ["N", 0.0276, 0.507, 0.6516], ["O", 0.3548, 0.978, 0.7939], ["Hf", 0.4095, 0.8029, 0.8692], ["Hf", 0.3252, 0.0766, 0.897], ["O", 0.8436, 0.1553, 0.9615], ["Hf", 0.0037, 0.3467, 0.9319], ["O", 0.1394, 0.8261, 0.9653], ["O", 0.8202, 0.4851, 0.8006], ["Hf", 0.012, 0.5893, 0.8213], ["Si", 0.3389, 0.8733, 0.7667], ["O", 0.1473, 0.0546, 0.8204], ["O", 0.3185, 0.6606, 0.6482], ["O", 0.8202, 0.1888, 0.6479], ["Si", 0.1827, 0.6259, 0.6707], ["Si", 0.6561, 0.1658, 0.6649], ["O", 0.2352, 0.7817, 0.6863], ["Hf", 0.4557, 0.9312, 0.696], ["Si", 0.213, 0.2595, 0.7712], ["N", 0.0284, 0.0303, 0.9637], ["Hf", 0.9304, 0.0086, 0.7328], ["Hf", 0.2869, 0.5546, 0.7978], ["O", 0.2792, 0.3167, 0.8058], ["Hf", 0.2578, 0.9383, 0.8322], ["Si", 0.2191, 0.2128, 0.8355], ["O", 0.2079, 0.1561, 0.915], ["O", 0.2456, 0.7441, 0.8394], ["O", 0.852, 0.6644, 0.9631], ["N", 0.1268, 0.2655, 0.858], ["O", 0.6866, 0.8431, 0.6462], ["O", 0.1011, 0.553, 0.7826], ["O", 0.7666, 0.9109, 0.8074], ["N", 0.3689, 0.5686, 0.8569], ["N", 0.2257, 0.416, 0.7601], ["Si", 0.8253, 0.8445, 0.661], ["O", 0.1827, 0.8157, 0.75], ["O", 0.3305, 0.0428, 0.7019], ["Si", 0.5748, 0.4078, 0.6712], ["O", 0.328, 0.7085, 0.963], ["O", 0.6649, 0.0871, 0.7961], ["O", 0.7048, 0.5116, 0.6954], ["O", 0.1438, 0.9195, 0.8729], ["O", 0.737, 0.8268, 0.9033], ["O", 0.0018, 0.4781, 0.9643], ["Si", 0.4015, 0.8525, 0.941], ["Si", 0.5884, 0.7379, 0.9225], ["N", 0.3815, 0.7442, 0.7738], ["O", 0.9826, 0.2439, 0.7172], ["O", 0.8516, 0.3232, 0.7583], ["O", 0.5831, 0.8754, 0.8429], ["O", 0.9821, 0.982, 0.6466], ["N", 0.1647, 0.3227, 0.959], ["O", 0.8286, 0.1352, 0.8457], ["O", 0.9531, 0.5978, 0.8642], ["O", 0.1313, 0.4653, 0.8957], ["O", 0.4798, 0.7725, 0.71], ["Hf", 0.9228, 0.803, 0.8774], ["O", 0.5286, 0.4954, 0.965], ["Si", 0.1842, 0.1771, 0.9499], ["Si", 0.8048, 0.446, 0.7662], ["Si", 0.183, 0.4496, 0.8629], ["O", 0.4968, 0.2984, 0.9062], ["O", 0.1414, 0.1011, 0.7047], ["O", 0.9721, 0.8638, 0.9215], ["O", 0.837, 0.7073, 0.6474], ["Hf", 0.0062, 0.3181, 0.6748], ["N", 0.6605, 0.1356, 0.7011], ["Hf", 0.8627, 0.9936, 0.9356], ["O", 0.9382, 0.9824, 0.8616], ["O", 0.506, 0.9866, 0.9633], ["O", 0.1414, 0.3048, 0.6479]]}, "definitions": "The barrier for holes is the channel's valence edge less the insulator's, and that for electrons is the insulator's conduction edge less the channel's. By our own rule, the glass's valence edge passes over one filled level for every 20 anions, which in oxides usually puts it 0.2 to 0.7 eV under the highest, and with nitrogen can put it further. Its conduction edge passes over up to as many empty levels that are spread over fewer than ten atoms.", "run_times": ["r²SCAN and HSE06 on the channel's crystal (8 atoms): 8 s on 16 vCPUs (Intel Xeon).", "melt, quench and vibrations of the glass with PET-MAD, 6 runs (107 atoms): 2,197 to 2,683 s each on 4 vCPUs (AMD EPYC).", "r²SCAN relaxation of the glass in the DFT code, 6 runs (107 atoms): 166 to 1,080 s each on 16 vCPUs (AMD EPYC, Intel Xeon).", "levels of the glass in the DFT code, once with HSE06 and twice with dielectric-dependent PBE0, 6 runs (107 atoms): 377 to 903 s each on 16 vCPUs (AMD EPYC, Intel Xeon).", "melt and quench of the insulator on the channel with PET-MAD, 10 runs (286 atoms): 690 to 2,000 s each on 16 vCPUs (AMD EPYC, Intel Xeon).", "r²SCAN relaxation of the stack in the DFT code, 10 runs (382 atoms): 276 to 646 s each on 16 vCPUs (AMD EPYC, Intel Xeon)."]}